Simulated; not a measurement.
{"formula": "Au2SnBi", "space_group": "R3m", "property": "orbital make-up of the electronic states", "method": {"name": "r²SCAN+rVV10, with Löwdin's projections of the states", "program": "our DFT code", "known_error": "In our tests on 61 crystals, our DFT code and VASP agreed within 0.05 eV on a centre and 1 point on a share nine times in ten, but another choice of orbitals often changes a share by 10 to 60% of itself, and typically moves a centre by 0.1 eV, or by 0.3 for an early metal's d and 0.7 for a metal's p."}, "notes": ["Our DFT code projects the states on free atoms' orbitals, made orthogonal by Löwdin's method, and our own script averages over energy, so counts and shares are approximate.", "A shell's centre is the mean energy of the middle 80% of its filled states, over all its element's atoms, and its marks are the means around their 10% and 90% points. Its count includes its share of the bonds, so a formally empty shell has one too.", "Energies are from the Fermi level, and states are counted down to −12 eV, or −17 for Sn 5s, Sn 5p, Bi 6s and Bi 6p. A shell may have gaps between its marks, so its centre is a mean and needn't be a level. Weight in a distant band can pull a mark far out, and the centre too.", "Densities of states are of both spins, and are converged to about 5%, except beside narrow peaks and in dips. Those at the Fermi level are averaged over about 0.1 eV, so beside a steep edge they take in its tail.", "The rest of the states lies in shells that aren't named, such as most elements' outer s, or in no orbital, as between the atoms. Most metals' empty p shells aren't projected on, so their neighbours' counts and shares take in part of that weight.", "These states are calculated without spin–orbit coupling, which would split Au 5d, Bi 6p and Sn 5p."], "structure": {"cell": {"a": 4.142, "c": 19.633}, "sites": [["Au", "3a", 0, 0, 0], ["Au", "3a", 0, 0, 0.152], ["Sn", "3a", 0, 0, 0.4076], ["Bi", "3a", 0, 0, 0.5784]], "relaxed_in": "r²SCAN+rVV10", "starting_structure": "a calculated one from the Alexandria database"}, "values": {"filled_shells": {"Au 5d": {"electrons_per_atom": 9.6, "centre_eV": -4.88, "lower_mark_eV": -5.9, "upper_mark_eV": -3.5}, "Sn 5s": {"electrons_per_atom": 1.7, "centre_eV": -7.12, "lower_mark_eV": -9.5, "upper_mark_eV": -1.5}, "Sn 5p": {"electrons_per_atom": 2.6, "centre_eV": -3.73, "lower_mark_eV": -7.0, "upper_mark_eV": -0.5}, "Bi 6s": {"electrons_per_atom": 1.9, "centre_eV": -10.97, "lower_mark_eV": -12.2, "upper_mark_eV": -4.3}, "Bi 6p": {"electrons_per_atom": 3.2, "centre_eV": -3.25, "lower_mark_eV": -6.3, "upper_mark_eV": -0.6}}, "states_at_the_fermi_level_per_eV_per_atom": 0.43, "mean_states_per_eV_per_atom_in_ranges_from_the_fermi_level": {"−1.5 to 0 eV": 0.42, "−0.3 to 0 eV": 0.41, "0 to 0.3 eV": 0.46, "0 to 1.5 eV": 0.43}, "shares_at_the_fermi_level_percent": {"Sn 5p": 38, "Bi 6p": 28, "Au 5d": 12, "Sn 5s": 4, "Bi 6s": 2, "the rest": 16}, "states_at_the_fermi_level_per_eV_per_atom_of_its_element": {"Au 5d": 0.1, "Sn 5s": 0.074, "Sn 5p": 0.66, "Bi 6s": 0.034, "Bi 6p": 0.48}}, "ground_state": {"method": "r²SCAN+rVV10", "program": "our DFT code", "energy_above_hull_meV_per_atom": 73, "magnetic_order": "none"}, "notes_on_the_results": {"notes": ["Within 1.5 eV of the Fermi level the density of states, per eV and atom and averaged over about 0.1 eV, is highest (0.46) at −1.40 eV. Within 1.5 eV of the Fermi level it is lowest (0.37) at +0.50 eV.", "The remaining notes are on the crystal's structure and ground state.", "The crystal lies 73 meV per atom above another structure of this formula, one from Alexandria in space group Pmmn."]}, "run_times": {"this_property": ["Our DFT code, r²SCAN+rVV10 single point with density of states (4 atoms, 10×10×10 k-mesh, 19×19×19 k-mesh for the density of states): 17 s on 16 vCPUs (AMD EPYC)."]}}